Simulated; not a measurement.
{"formula": "K3InP2", "space_group": "Ibam", "property": "orbital make-up of the electronic states", "method": {"name": "r²SCAN+rVV10, with Löwdin's projections of the states", "program": "our DFT code", "known_error": "In our tests on 61 crystals, our DFT code and VASP agreed within 0.05 eV on a centre and 1 point on a share nine times in ten, but another choice of orbitals often changes a share by 10 to 60% of itself, and typically moves a centre by 0.1 eV, or by 0.3 for an early metal's d and 0.7 for a metal's p."}, "notes": ["Our DFT code projects the states on free atoms' orbitals, made orthogonal by Löwdin's method, and our own script averages over energy, so counts and shares are approximate.", "A shell's centre is the mean energy of the middle 80% of its filled states, over all its element's atoms, and its marks are the means around their 10% and 90% points. Its count includes its share of the bonds, so a formally empty shell has one too.", "Energies are from the valence-band top, and states are counted down to −17 eV. A shell may have gaps between its marks, so its centre is a mean and needn't be a level. Weight in a distant band can pull a mark far out, and the centre too.", "The shares of the highest filled and the lowest empty state are means over any states that are degenerate with them. Those within 0.3 eV can differ, since a flatter band nearby can outweigh that state.", "These states are calculated without spin–orbit coupling, which would split In 5p.", "The remaining notes are on the crystal's structure and ground state.", "The gap in r²SCAN+rVV10 is typically 20 to 30% too narrow, by our tests."], "caution": "Some of these results are doubtful; see the notes after them.", "structure": {"cell": {"a": 7.57, "b": 14.45, "c": 6.755}, "sites": [["K", "4a", 0, 0, 0.25], ["K", "8j", 0.207, 0.3174, 0], ["In", "4b", 0.5, 0, 0.25], ["P", "8j", 0.1905, 0.5982, 0]], "relaxed_in": "r²SCAN+rVV10", "starting_structure": "a calculated one from the Materials Project"}, "values": {"filled_shells": {"K 3p": {"electrons_per_atom": 6.0, "centre_eV": -14.45, "lower_mark_eV": -14.6, "upper_mark_eV": -14.1}, "In 5s": {"electrons_per_atom": 1.0, "centre_eV": -5.4, "lower_mark_eV": -9.9, "upper_mark_eV": -3.8}, "In 5p": {"electrons_per_atom": 1.9, "centre_eV": null, "lower_mark_eV": null, "upper_mark_eV": -1.0}, "P 3p": {"electrons_per_atom": 4.4, "centre_eV": -1.06, "lower_mark_eV": -3.4, "upper_mark_eV": -0.2}}, "shares_within_0.3_eV_of_the_valence_band_top_percent": {"P 3p": 92, "In 5p": 1, "the rest": 7}, "shares_within_0.3_eV_of_the_conduction_band_bottom_percent": {"P 3p": 11, "In 5s": 2, "the rest": 86}, "shares_of_the_highest_filled_state_percent": {"P 3p": 95, "the rest": 5}, "shares_of_the_lowest_empty_state_percent": {"P 3p": 3, "In 5s": 2, "the rest": 95}}, "ground_state": {"method": "r²SCAN+rVV10", "program": "our DFT code", "energy_above_hull_meV_per_atom": 0, "magnetic_order": "none"}, "notes_on_the_results": {"notes": ["Part of In 5p lies far down, among the s bands, which pull its lower mark down to −9.5 eV, and can pull its centre too, which comes out at −3.97 eV, so neither is given as a value.", "The highest energy at which K 3p holds most of the states is −13.95 eV, and the next band begins 3.85 eV above that.", "The rest of the states lies in shells that aren't named, such as most elements' outer s, or in no orbital, as between the atoms. At the conduction-band bottom it is so large that the named shells are a poor description. Most metals' empty p shells aren't projected on, so their neighbours' counts and shares take in part of that weight."]}, "run_times": {"this_property": ["Our DFT code, r²SCAN+rVV10 single point with density of states (12 atoms, 4×4×4 k-mesh, 9×9×9 k-mesh for the density of states): 24 s on 16 vCPUs (AMD EPYC)."]}}